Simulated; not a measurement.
{"formula": "Ca8AsP3I4", "space_group": "R-3m", "property": "point defect", "of": {"defect": "I on As's site"}, "method": {"name": "HSE06 supercell at one k-point, with the atoms held where r²SCAN+rVV10 left them after a search in PBEsol, and corrected for its size", "program": "VASP 6.6.1, with our DFT code for the band gap and the permittivities, and pydefect 0.10.1 for the correction"}, "notes": ["Charges from +2 to 0 were calculated, in a supercell of 64 atoms whose images lie 12.4 Å apart. There, at one mean-value k-point, away from Γ, VASP relaxed nine defect structures with PBEsol, and then, with r²SCAN+rVV10, the best at each charge that the defect held. A relaxation stops, often at its first step in the second functional, once it is predicted to gain under 4 meV more in the first or 8 meV in the second, and that gain is counted. One that runs out of steps may have up to 50 meV left. The size correction (after Kumagai and Oba) uses a static permittivity of 9.9 to 11.7 by axis.", "Only the nearest neighbours are listed, so longer bonds may be left out.", "The remaining notes are on the crystal's structure and ground state.", "The gap in r²SCAN+rVV10 is typically 20 to 30% too narrow, by our tests."], "caution": "Some of these results are doubtful; see the notes after them.", "structure": {"cell": {"a": 8.6, "c": 22.118}, "sites": [["Ca", "6c", 0, 0, 0.2697], ["Ca", "18h", 0.1648, 0.8352, 0.6026], ["As", "3a", 0, 0, 0], ["P", "9e", 0.5, 0, 0], ["I", "3b", 0, 0, 0.5], ["I", "9d", 0.5, 0, 0.5]], "relaxed_in": "r²SCAN+rVV10", "starting_structure": "a calculated one from the Alexandria database"}, "values": {"host_band_gap_eV": 2.27, "stable_charges": [2, 1, 0], "further_charges_may_be_stable": true, "transition_levels": [{"charges": "+2/+1", "above_valence_band_eV": null, "below_conduction_band_eV": null}, {"charges": "+1/0", "above_valence_band_eV": null, "below_conduction_band_eV": null}]}, "ground_state": {"method": "r²SCAN+rVV10", "program": "our DFT code", "energy_above_hull_meV_per_atom": 1, "magnetic_order": "none"}, "notes_on_the_results": {"notes": ["VASP then ran HSE06 on three of the defect's structures and on the perfect cell, with the atoms held. Those are the states that were stable in r²SCAN or might become so, and the hybrid hasn't tested any other charge. The valence-band top is the perfect cell's highest level, moved by r²SCAN's step from its k-point to the true top, and the gap of 2.3 eV is HSE06's by our DFT code. These values leave out spin–orbit coupling, which narrows the ground state's gap by 0.06 eV.", "A carrier is widely spread in the hybrid. In so small a cell its exchange with itself and the size correction then make its level too deep, so that isn't settled.", "As the Fermi level rises through the gap, the defect's charge goes from +2 to +1, then 0. (+2/+1) isn't settled, and came out 2.04 eV above the valence-band top and 0.23 eV below the conduction-band bottom. (+1/0) isn't settled: at a charge of 0, a further electron may well be held like the one before it, but this method can't show by how much. It isn't known whether the defect can turn negative.", "Counting from the valence-band top, the study from r²SCAN+rVV10's energies, in the same gap, has (+2/+1) at 2.09 eV; (+1/0) not settled.", "At a charge of +2, it has 6 Ca at 3.13 Å, where As had 6 Ca at 2.88 Å. At a charge of +1, with one unpaired electron, it has 6 Ca at 3.13 Å, where As had 6 Ca at 2.88 Å.", "In HSE06 some of the charge is in a band at a charge of 0, so that state is left out.", "At a charge of +1 a carrier has a wide orbital, which in so small a cell gains up to 0.07 eV too much by exchange with itself, so it may be bound that much less.", "These further numbers aren't settled. A state at a charge of 0 isn't counted, since some of the charge is in a band. If it is counted, then by HSE06's own states, at +2, +1 and 0, (+1/0) lies 0.05 eV inside the conduction band. The energy of so spread an electron depends on the cell. At its one k-point, the perfect crystal's lowest empty level lies 0.36 eV above the conduction-band bottom, and the electron gains up to 0.07 eV by exchange with itself."], "on_the_method": {"known_error": "This sort of defect wasn't checked systematically, but donors' levels deeper than 0.1 eV were 0.3 eV from measured ones on average, and anion vacancies' 0.5 eV."}}, "run_times": {"this_property": ["Our DFT code, r²SCAN single point, 2 runs (16 atoms): 11 s (25 k-points) and 24 s (108 k-points) on 4 vCPUs (Intel Xeon).", "Our DFT code, r²SCAN single point with band energies (16 atoms, 25 k-points, bands at 35 k-points): 10 s on 16 vCPUs (Intel Xeon).", "Our DFT code, r²SCAN single point with band energies, 2 runs (16 atoms): 10 s (25 k-points, bands at 3 k-points) and 22 s (50 k-points, bands at 4 k-points) on 4 vCPUs (Intel Xeon).", "Our DFT code, HSE06 single point (16 atoms, 25 k-points): 54 s on 16 vCPUs (Intel Xeon).", "Our DFT code, r²SCAN DFPT Γ-point phonons, permittivity and Born charges with their ground state (16 atoms, 50 k-points, further k-points of its own for the field's response): 1.8 min on 16 vCPUs (Intel Xeon).", "pydefect, finite-size charge corrections, 9 runs: 2 to 3 s each on 4 vCPUs (AMD EPYC), summing to 19 s.", "Its runs, timed or not, include those on the perfect crystal, and the semilocal search for the defect's structures."]}}